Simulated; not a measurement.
{"formula": "MgCdSe2", "space_group": "R3m", "property": "doping limits", "method": {"name": "r²SCAN+rVV10 supercells of the charged native defects, at one k-point, corrected for their size, and set against HSE06's band edges", "program": "VASP 6.6.1, with our DFT code for the band edges and the permittivity, and pydefect 0.10.1 for the correction", "known_error": "Where two crystals' limits differed by 0.75 eV or more, the one with the lower value had reached the higher measured carrier density in 26 of 26 p-type pairs, mostly against three oxides, and 36 of 47 n-type ones, and in wide gaps the limits can be too hopeful by 0.7 eV or more."}, "notes": ["The limits are from vacancies of Mg, Cd and Se; interstitial Mg, Cd and Se; the antisites Se on Mg, Se on Cd, Mg on Se and Cd on Se. Net charges are in brackets, with any spin. With its electrons paired, each is taken at its usual charges, or, if it has none, at growing charges of both signs, up to one that is too great for it, and beyond 4 only as far as its ions' full charges lead. Unpaired electrons are tried where one of those states has a level for them. A listed state needn't be the defect's stable one anywhere in the gap, and at a high charge may include carriers that the host traps beside it. The supercell has 48 atoms, and its images lie 11.3 Å apart. There, at one mean-value k-point, away from Γ, VASP relaxed 73 defect structures with PBEsol, and then, with r²SCAN+rVV10, each defect's best at each charge that it held. A relaxation stops, often at its first step in the second functional, once it is predicted to gain under 4 meV more in the first or 8 meV in the second, and that gain is counted. One that runs out of steps may have up to 50 meV left. The size correction (after Kumagai and Oba) uses a static permittivity of 7.9 to 8.1 by axis.", "A limit is the Fermi level at which the first of these native defects costs nothing, and says nothing of whether a dopant dissolves or is shallow.", "The remaining notes are on the crystal's structure and ground state.", "The gap in r²SCAN+rVV10 is typically 20 to 30% too narrow, by our tests."], "caution": "Some of these results are doubtful; see the notes after them.", "structure": {"cell": {"a": 4.256, "c": 20.802}, "sites": [["Mg", "3a", 0, 0, 0], ["Cd", "3a", 0, 0, 0.4979], ["Se", "3a", 0, 0, 0.3709], ["Se", "3a", 0, 0, 0.8768]], "relaxed_in": "r²SCAN+rVV10", "starting_structure": "a calculated one from the Alexandria database"}, "values": {"host_band_gap_eV": 2.31, "p_type_limit_above_valence_band_eV": 0.03, "n_type_limit_below_conduction_band_eV": -0.52, "growth_for_these_limits": "the best for each doping"}, "ground_state": {"method": "r²SCAN+rVV10", "program": "our DFT code", "energy_above_hull_meV_per_atom": 15, "magnetic_order": "none"}, "notes_on_the_results": {"notes": ["Aligned by the mean electrostatic potential, HSE06's valence-band top lies 0.30 eV below r²SCAN+rVV10's, and its conduction-band bottom 0.18 eV above r²SCAN+rVV10's, whose gap is 1.83 eV with the supercell's settings. The chemical potentials are bounded by the crystal's competing phases, calculated in our DFT code with r²SCAN+rVV10 at 0 K. Any lower form of its own formula is ignored. These energies put the crystal 15 meV per atom above its competing phases of other formulas, which is within the functional's error, so it is taken as level with them, which narrows the chemical potentials' range or fixes them.", "p-type limit: 0.03 eV, counted from the valence-band top into the gap. With the Fermi level there, interstitial Mg (2+) costs nothing. By HSE06's edges that is too near the edge to tell whether p-type doping is hindered. This is with chemical potentials, counted from the elements at 0 K, of −2.88 eV for Mg, −1.39 eV for Cd and −0.07 eV for Se, in equilibrium with solid CdSe from the Materials Project, solid MgSe from the Materials Project and solid MgSe₂ from the Materials Project.", "In that growth, with the Fermi level at the valence-band top, the formation energies, in the order in which the donors would pin it, are −0.06 eV for interstitial Mg (2+), 0.16 eV for interstitial Cd (2+), 0.82 eV for Se on Cd (2+), 0.91 eV for the Se vacancy (2+), 1.00 eV for Se on Mg (2+), 2.82 eV for Cd on Se (4+), 2.91 eV for Mg on Se (4+), 2.58 eV for Cd on Se (3+, spin 1/2), 3.17 eV for Mg on Se (3+, spin 1/2), 1.08 eV for Se on Cd (+, spin 1/2), 1.11 eV for Se on Mg (+, spin 1/2), 2.52 eV for Cd on Se (2+), 3.17 eV for Mg on Se (2+) and 3.94 eV for Cd on Se (+, spin 1/2). Where a defect costs more at a greater charge, by these energies it never takes that charge with the Fermi level in the gap. For a lower form of Mg on Se (4+) there is only a rough estimate from PBEsol, by which it would pin the Fermi level later. Interstitial Mg (2+) has 4 Se at 2.54 to 2.56 Å.", "n-type limit: −0.52 eV, counted from the conduction-band bottom into the gap, and so inside the band. Only with the Fermi level there would the Mg vacancy (2−) cost nothing. This is with chemical potentials, counted from the elements at 0 K, of −1.49 eV for Mg, 0.00 eV for Cd and −1.45 eV for Se, in equilibrium with elemental Cd, solid CdSe from the Materials Project and solid MgSe from the Materials Project.", "In that growth, with the Fermi level at the conduction-band bottom, the formation energies, in the order in which the acceptors would pin it, are 1.04 eV for the Mg vacancy (2−), 1.10 eV for the Cd vacancy (2−), 2.25 eV for the Se vacancy (2−), 3.30 eV for interstitial Se (2−), 4.99 eV for Cd on Se (3−, spin 1/2), 6.65 eV for Cd on Se (4−), 3.49 eV for Se on Mg (2−), 1.75 eV for the Se vacancy (−, spin 1/2), 3.85 eV for Cd on Se (2−), 7.96 eV for Mg on Se (4−), 6.25 eV for Mg on Se (3−, spin 1/2), 4.62 eV for Mg on Se (2−), 2.62 eV for the Mg vacancy (−, spin 1/2), 2.64 eV for the Cd vacancy (−, spin 1/2), 3.43 eV for Cd on Se (−, spin 1/2), 3.59 eV for interstitial Se (−, spin 1/2), 3.92 eV for Se on Mg (−, spin 1/2) and 4.03 eV for Mg on Se (−, spin 1/2). Where a defect costs more at a greater charge, by these energies it never takes that charge with the Fermi level in the gap. Around the Mg vacancy (2−), its 4 nearest Se (at first 2.57 Å away) move about 0.1 Å inwards.", "Se on Mg (4+), Se on Mg (3+), Se on Cd (4+) and Se on Cd (3+) are left out, since each doesn't hold that charge here, and takes electrons from the valence band or from distant atoms. Se on Mg (4−) and Se on Mg (3−) are left out, since each doesn't hold that charge here, and gives electrons to the conduction band or to distant atoms. Whether a defect holds a charge was tested only in PBEsol or r²SCAN, so a state that is left out might be held with the Fermi level between r²SCAN's band edge and HSE06's. Both limits lie beyond r²SCAN's own band edges, so such a state could pin the Fermi level sooner. A hole or an electron in a wide orbital that is made of a band's own states is taken to move with that band's edge from r²SCAN to HSE06. The formation energies above include that change, which is 0.30 eV for the Mg vacancy (−, spin 1/2), 0.30 eV for the Cd vacancy (−, spin 1/2), 0.36 eV for Mg on Se (4−), 0.18 eV for Mg on Se (3−, spin 1/2), 0.36 eV for Cd on Se (4−) and 0.18 eV for Cd on Se (3−, spin 1/2).", "Another form of this crystal is 1 meV per atom lower, so this one may be unstable to a distortion that this supercell can't hold."]}, "run_times": {"this_property": ["Our DFT code, r²SCAN single point, 2 runs (4 atoms): 6 s (108 k-points) and 9 s (392 k-points) on 4 vCPUs (AMD EPYC).", "Our DFT code, r²SCAN single point with band energies, 3 runs (4 atoms): from 6 s (108 k-points, bands at 3 k-points) to 9 s (108 k-points, bands at 68 k-points) on 4 vCPUs, summing to 21 s.", "Our DFT code, HSE06 single point (4 atoms, 108 k-points): 11 s on 16 vCPUs (Intel Xeon).", "Our DFT code, r²SCAN DFPT Γ-point phonons, permittivity and Born charges with their ground state (4 atoms, 196 k-points, further k-points of its own for the field's response): 69 s on 4 vCPUs (Intel Xeon).", "pydefect, finite-size charge corrections, 105 runs: 1 to 3 s each on 4 vCPUs, summing to 3.6 min.", "Its runs, timed or not, include those on the perfect crystal, and any on an element, but not those behind its hull of competing phases."]}}